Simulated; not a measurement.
{"title": "Selective deposition: a molecule's loss from a full layer of pyridine on bare C54-TiSi₂(001), by H₂ [hydrogen]", "notation": "A star marks what is bound to the surface. Where an atom or a bond is called the face's, it may be the layer's.", "scope": "Only a few sorts of loss were searched, and “the by-product” is whatever leaves the layer. The co-reactant has to react within the layer. Any that splits elsewhere on the metal and diffuses in is left out. No other isomer of what leaves was searched.", "series": [{"series": "Selective deposition: a molecule's loss from a layer of pyridine on each surface, by H₂ [hydrogen]", "what_changes": "the surface"}, {"series": "Selective deposition: a molecule's loss from a layer of each inhibitor on bare C54-TiSi₂(001), by H₂ [hydrogen]", "what_changes": "the inhibitor"}, {"series": "Selective deposition: a molecule's loss from a layer of pyridine on bare C54-TiSi₂(001), by each co-reactant", "what_changes": "the co-reactant"}], "method": {"slab": "The slab was cut from the bulk crystal, with 4 atomic layers. The lowest 2 are held at the bulk's places. It carries a layer of C₅H₄N and H from pyridine, held by C–Si and N–Ti bonds (pyridine → C₅H₄N* + H*), with 6 in the cell, or 3.8 per nm². Learned potentials proposed that packing, and it's full by our own criterion. For each sort of loss up to three molecules were tried, from the half that the potential finds better held (or the nearest pairs, for a disulfide), and the easiest is given. A weaker one may go sooner, and the last ones later. For this record DFT relaxed all but the 48 held atoms of the slab's 162 (Ti₃₂Si₆₄C₃₀H₃₀N₆), in a periodic cell of 12.55 by 12.62 Å at 98° (1.57 nm²) that is 27.5 Å high.", "dft": "Plane-wave PAW DFT, with a cutoff of 510 eV (around which the plane waves fade out), a 2×2 mesh of k-points shifted from Γ by 0.5 and 0.5 of a step, Gaussian smearing of 0.2 eV and a dipole correction. Each gas is one molecule in a box, at the same cutoff. Structures were converged on r²SCAN+rVV10's own forces, to 0.03 eV/Å unless a doubt says otherwise, by our optimiser, in which a learned potential only chooses the next point. Each energy is then a single point with a search for lower electronic states, magnetic ones included. The values in optB88-vdW, rev-vdW-DF2 and RPBE are such single points on r²SCAN+rVV10's structures, and not those methods' own minima or saddles. RPBE has no dispersion term, so can put a state that dispersion binds, as it does a large adsorbed molecule, far too high.", "search_for_poses": "The bound state is the lowest unreacted one that the searches for reactions met, so only places near the reacting sites were tried.", "search_for_reactions": "The sorts of reaction were chosen by rule, from the molecule's groups and the face's sites. Each was searched with the potential PET-MAD (PET-MAD-S 1.6, learned from r²SCAN without spin), with D3(BJ) added, from many docked starts at a few sites of each kind, by climbing from half-made bonds and by driving them. DFT followed the likeliest paths of the likeliest sorts, going by their tops and by how firmly their products are held. A product is its own path's, and a lower one may lie at another site. A saddle has a negative curvature in DFT, and was followed down on both sides. No barrier was searched for between the gas, the bound state and a path's own start. A lower path, or another reaction altogether, may exist.", "warnings": "The optimiser's points go through the program's interface for dynamics, which can warn of a trajectory's energy whenever the search jumps to an unrelated structure. A real change of electronic state at a given structure shows against its single point, and is then listed as a doubt.", "states": "All of these are r²SCAN+rVV10's, unless a key names another method. An atom's number is its place in the cell, and a bonded neighbour is any atom within about 1.3 times the sum of the covalent radii, which at a saddle can be a mere contact. Energies count from the surface before the step, with any arriving gas far away. An imaginary wavenumber is from DFT's curvature along a direction that the optimiser's model gave, so its size is a lower limit. Where a molecule has no bound empty level, its LUMO is a state of its box. A d band's centre is taken from 10 eV below the Fermi level to 5 eV above. The dipole is the whole cell's, and is positive where its positive end is on top. Lists of vibrations hold the other atoms still, and so can give a smaller imaginary one. Positions are those of the molecule and the atoms that hold it, with the vacuum along +z."}, "known_errors": ["This method's transition states missed our check against measurements: r²SCAN+rVV10 put 18 of 19, mostly of small molecules on silicon and metals, lower against the gas than experiments do, and was off by 0.38 eV on average (76% of their mean size, or 3.7 decades in a rate at 250 °C), and rev-vdW-DF2 by 0.30 eV (59%). A second check judged r²SCAN+rVV10's mean errors by pass marks that we fixed beforehand. Its measurements are mostly of small molecules, and its desorptions mostly of weakly bound ones, near 200 K. The 55 free-energy barriers to desorption from metals were 22% off, mostly too high, which passes, but is no better than guessing one value for all (rev-vdW-DF2 was 30% off, mostly too low, and misses). Without Au and Ag r²SCAN+rVV10's error is 32%, which would miss. The 31 on bare oxides and graphite were 18% off, which passes (rev-vdW-DF2 was 29% off, and misses). The 20 prefactors of desorption were 1.5 decades off, mostly too high, which only just passes, but is no better than guessing one value for all. The 16 free-energy barriers to a first reaction on metals were 26% off, mostly too low, which misses (rev-vdW-DF2 was 26% off, mostly too low, and misses). The 14 free-energy barriers to a layer's decomposition on metals were 51% off, mostly too high, which misses, and is no better than guessing one value for all (rev-vdW-DF2 was 50% off, and misses). The worst was four times too high, in a perfect layer that left its fragments no free site, and 3 more layers gave no value. The 10 chances that a precursor reacts at a collision were 4.2 decades off, too high in 8, which misses, and is no better than guessing one value for all (rev-vdW-DF2 was 4.0 decades off, too high in 8, and misses). About half of those references are our estimates from the dose that saturates a face, whereas the calculation is for its best site. The 12 chances that H₂ or CH₄ reacts at a collision with a metal were 1.6 decades off, too high in 12, which passes (rev-vdW-DF2 was 1.0 decades off, too high in 10, and passes). The 43 full layers' densities were 27% off, which misses. On metals the outcome was right for 42 of 43 molecules that react on heating, and 18 of 27 that leave whole, which misses. Another 5 of its slowest cases hadn't ended. No rate was checked for a precursor of Mo, Ru or Hf, on a native oxide, or for any precursor on a layer.", "Outside the rates, energies are electronic ones, extrapolated to no smearing, with no zero-point, thermal or entropy terms and no spin–orbit coupling. They hold for this slab and coverage, and the slab's size wasn't varied for this case.", "The layer is one small, perfect patch, and its neighbours' rearranging adds noise to every energy. A molecule beside a gap, a step or an earlier loss may go much sooner. One that has made further bonds to the face or to its neighbours, which this layer leaves out, may go much later.", "These are calculated steps on ideal slabs, and no forecast of whether or where a film grows, even where the methods agree. A rule that we built on such steps called 22 of 50 published cases of selective deposition rightly (44%), where always saying “no selectivity” gets 25.", "The TiSi₂(001) slab isn't in its lowest form. The values here count from the slab as it was prepared, unless they say otherwise. We didn't test whether a state has taken a lower form."], "doubts": ["Some of these results are doubtful; see the notes after them."], "binding": {"value": {"quantity": "adsorption energy, which is negative where it binds. With its sign turned it's the barrier to desorption, if none lies in the way of adsorption", "eV": {"r²SCAN+rVV10": -0.14, "optB88-vdW": -0.1, "rev-vdW-DF2": -0.14, "RPBE": 0.07}, "agreement": "The slab's 3 methods with dispersion agree on the sign, and span 0.04 eV, or 29% of r²SCAN+rVV10's value. RPBE, without dispersion, has the opposite sign to r²SCAN+rVV10."}, "held_by": "2 bonds between its H and the face's Ti", "shortest_distances_Å": {"its H to the face's Ti": 1.92}, "its_most_stretched_bond": "H–H, by 10%", "states": {"the surface alone": {"bonded_neighbours_Å": {"Ti75": "8 Si at 2.52 to 2.90"}, "bader_charges_e": {"Ti75": 1.23}, "work_function_eV": 2.46, "d_band_centres_from_the_fermi_level_eV": {"Ti75": 0.69}, "dipole_e_Å": 1.24}, "the free molecule": {"bonded_neighbours_Å": {"H163": "H164 0.74", "H164": "H163 0.74"}, "bader_charges_e": {"H163": 0.0, "H164": 0.0}, "homo_lumo_gap_eV": {"r²SCAN+rVV10": 10.91}}, "the bound molecule": {"bonded_neighbours_Å": {"Ti75": "H163 1.92, H164 1.92, 8 Si at 2.51 to 2.99", "H163": "H164 0.82, Ti75 1.92", "H164": "H163 0.82, Ti75 1.92"}, "bader_charges_e": {"Ti75": 1.23, "H163": -0.06, "H164": -0.1, "sum over the atoms from the gas": -0.16}, "work_function_eV": 2.45, "dipole_e_Å": 1.25}}, "vibrations": {"method": "r²SCAN+rVV10, harmonic, with imaginary wavenumbers written as negative", "moving_atoms": "H2", "zero_point_energy_less_the_reactants_eV": 0.15, "wavenumbers_per_cm": [3155, 1438, 844, 563, 474, 421]}, "positions_Å": "Ti75 9.36 5.32 12.41; H163 8.96 5.17 14.28; H164 9.73 4.89 14.24"}, "reactions": [{"sort": "the group's replacement by the co-reactant", "equation": "C₅H₄N* + H₂ → pyridine + H*", "reacting_bonds": {"where_the_path's_search_began": "at a Ti atom bonded to one N, eight Si and two Ti, for the first molecule that was tried", "bonds_to_form": ["H164–C110"], "bonds_to_break": ["H163–H164", "C110–Si93"], "pairs_that_the_search_drew_together": ["H163–Ti73"], "bonds_free_to_break_or_stay": ["N111–Ti73"]}, "outcome": "Two saddles were found on the path. The product has a lower form, which a learned potential found and DFT relaxed, and the way to it wasn't calculated.", "doubts": ["Some of these results are doubtful; see the notes after them."], "values": [{"quantity": "barrier, from the bound molecule to the highest saddle", "eV": {"r²SCAN+rVV10": 1.33, "optB88-vdW": 1.34, "rev-vdW-DF2": 1.33, "RPBE": 1.53}, "agreement": "The slab's 3 methods with dispersion span 0.01 eV, or 1% of r²SCAN+rVV10's value."}, {"quantity": "energy of the highest saddle, from the reactants apart", "eV": {"r²SCAN+rVV10": 1.19, "optB88-vdW": 1.24, "rev-vdW-DF2": 1.19, "RPBE": 1.59}, "agreement": "The slab's 3 methods with dispersion agree on the sign, and span 0.05 eV, or 4% of r²SCAN+rVV10's value. RPBE, without dispersion, has the same sign as r²SCAN+rVV10."}, {"quantity": "reaction energy with all the products on the surface, from the reactants apart", "eV": {"r²SCAN+rVV10": 0.5, "optB88-vdW": 0.5, "rev-vdW-DF2": 0.49, "RPBE": 0.47}, "agreement": "The slab's 3 methods with dispersion agree on the sign, and span 0.01 eV, or 2% of r²SCAN+rVV10's value. RPBE, without dispersion, has the same sign as r²SCAN+rVV10."}, {"quantity": "reaction energy with the by-product in the gas, from the reactants apart", "eV": {"r²SCAN+rVV10": 1.83, "optB88-vdW": 1.94, "rev-vdW-DF2": 1.77, "RPBE": 0.44}, "agreement": "The slab's 3 methods with dispersion agree on the sign, and span 0.17 eV, or 9% of r²SCAN+rVV10's value. RPBE, without dispersion, has the same sign as r²SCAN+rVV10."}, {"quantity": "the same, with the product in its settled form", "eV": {"r²SCAN+rVV10": 1.34, "optB88-vdW": 1.49, "rev-vdW-DF2": 1.32, "RPBE": -0.06}, "agreement": "The slab's 3 methods with dispersion agree on the sign, and span 0.17 eV, or 13% of r²SCAN+rVV10's value. RPBE, without dispersion, has the opposite sign to r²SCAN+rVV10."}, {"quantity": "desorption energy of the by-product, which includes the surface's relaxation afterwards, with no barrier searched for", "eV": {"r²SCAN+rVV10": 1.33, "optB88-vdW": 1.44, "rev-vdW-DF2": 1.28, "RPBE": -0.03}, "agreement": "The slab's 3 methods with dispersion agree on the sign, and span 0.16 eV, or 12% of r²SCAN+rVV10's value."}], "notes": ["Where two minima follow each other on the path, the saddle between them wasn't located. They can differ in conformation or in bonding."], "states": [{"state": "the path's start", "is": "a minimum", "energy_eV": -0.07, "lengths_Å": {"H164–C110": 3.84, "H163–H164": 0.74, "C110–Si93": 1.9, "H163–Ti73": 5.99, "N111–Ti73": 2.16}}, {"state": "saddle 1", "is": "a saddle", "energy_eV": 1.14, "lengths_Å": {"H164–C110": 1.42, "H163–H164": 0.95, "C110–Si93": 1.98, "H163–Ti73": 3.26, "N111–Ti73": 2.09}, "angles_deg": {"H163–H164–C110": 145, "Si93–C110–H164": 89}, "imaginary_wavenumber_per_cm": 1023, "bonded_neighbours_Å": {"Ti73": "N111 2.09, 8 Si at 2.57 to 2.83", "Si93": "C110 1.98, Si87 2.48, Si69 2.58, Si83 2.63, Ti79 2.63, Ti49 2.65, Ti77 2.77, Ti73 2.83", "C110": "N111 1.41, C109 1.42, Si93 1.98", "N111": "C112 1.35, C110 1.41, Ti73 2.09", "H163": "H164 0.95, Si83 1.87", "H164": "H163 0.95"}, "bader_charges_e": {"Ti73": 1.38, "Si93": 0.1, "C110": -0.22, "N111": -1.3, "H163": -0.24, "H164": 0.07}, "work_function_eV": 2.52, "dipole_e_Å": 1.19, "other_bonds_since_the_reactants": "Si83–H163 formed"}, {"state": "intermediate 1", "is": "a minimum", "energy_eV": 0.39, "lengths_Å": {"H164–C110": 1.1, "H163–H164": 2.03, "C110–Si93": 2.0, "H163–Ti73": 3.7, "N111–Ti73": 2.01}, "other_bonds_since_the_reactants": "Ti79–H163 and Si83–H163 formed"}, {"state": "intermediate 2", "is": "a minimum", "energy_eV": 0.98, "lengths_Å": {"H164–C110": 1.11, "H163–H164": 2.76, "C110–Si93": 1.98, "H163–Ti73": 1.84, "N111–Ti73": 2.04}, "other_bonds_since_the_reactants": "Si83–H163 and Si89–H163 formed"}, {"state": "saddle 2", "is": "a saddle", "energy_eV": 1.19, "lengths_Å": {"H164–C110": 1.09, "H163–H164": 2.45, "C110–Si93": 2.44, "H163–Ti73": 1.85, "N111–Ti73": 2.07}, "angles_deg": {"H163–H164–C110": 100, "Si93–C110–H164": 78}, "imaginary_wavenumber_per_cm": 169, "bonded_neighbours_Å": {"Ti73": "H163 1.85, N111 2.07, 8 Si at 2.60 to 2.97", "Si93": "Si69 2.48, Si83 2.56, Si87 2.57, Ti49 2.59, Ti79 2.63, Ti73 2.71, Ti77 2.83", "C110": "H164 1.09, N111 1.40, C109 1.43", "N111": "C112 1.35, C110 1.40, Ti73 2.07", "H163": "Si89 1.77, Si83 1.78, Ti73 1.85", "H164": "C110 1.09"}, "bader_charges_e": {"Ti73": 1.42, "Si93": -0.39, "C110": 0.23, "N111": -1.31, "H163": -0.67, "H164": 0.03}, "work_function_eV": 2.5, "dipole_e_Å": 1.21, "other_bonds_since_the_reactants": "Si83–H163 and Si89–H163 formed"}, {"state": "the path's end", "is": "a minimum", "energy_eV": 0.5, "lengths_Å": {"H164–C110": 1.08, "H163–H164": 2.72, "C110–Si93": 3.58, "H163–Ti73": 1.86, "N111–Ti73": 2.27}, "bonded_neighbours_Å": {"Ti73": "H163 1.86, N111 2.27, 8 Si at 2.64 to 2.91", "Si93": "Si69 2.40, Si87 2.58, Si83 2.61, Ti49 2.54, Ti79 2.57, Ti73 2.77, Ti77 2.78", "C110": "H164 1.08, N111 1.35, C109 1.38", "N111": "C112 1.35, C110 1.35, Ti73 2.27", "H163": "Si83 1.64, Ti73 1.86", "H164": "C110 1.08"}, "bader_charges_e": {"Ti73": 1.37, "Si93": -0.64, "C110": 0.51, "N111": -1.32, "H163": -0.66, "H164": 0.05}, "work_function_eV": 2.29, "dipole_e_Å": 1.38, "other_bonds_since_the_reactants": "Si83–H163 formed"}, {"state": "the surface after the step", "is": "a minimum", "lengths_Å": {"H163–Ti73": 1.82}, "bonded_neighbours_Å": {"Ti73": "H163 1.82, 8 Si at 2.55 to 2.82", "Si93": "Si69 2.44, Si83 2.57, Si87 2.60, Si81 2.85, Ti49 2.54, Ti79 2.61, Ti77 2.74, Ti73 2.75", "H163": "Si83 1.80, Ti73 1.82"}, "bader_charges_e": {"Ti73": 1.28, "Si93": -0.58, "H163": -0.59}, "work_function_eV": 2.54, "dipole_e_Å": 1.17, "other_bonds_since_the_reactants": "Si83–H163 formed"}, {"state": "the leaving gas", "is": "a molecule of C₅H₅N", "lengths_Å": {"H164–C110": 1.09}, "bonded_neighbours_Å": {"C110": "H164 1.09, N111 1.33, C109 1.39", "N111": "C112 1.33, C110 1.33", "H164": "C110 1.09"}, "bader_charges_e": {"C110": 0.58, "N111": -1.24, "H164": 0.03}, "homo_lumo_gap_eV": {"r²SCAN+rVV10": 4.56}}, {"state": "the settled product", "bonded_neighbours_Å": {"Ti73": "H163 1.96, 8 Si at 2.54 to 2.78", "Si93": "H163 1.67, Si69 2.54, Si83 2.55, Si87 2.73, Si81 2.88, Ti49 2.56, Ti73 2.60, Ti79 2.66, Ti77 2.85", "H163": "Si93 1.67, Ti73 1.96"}, "bader_charges_e": {"Ti73": 1.27, "Si93": -0.06, "H163": -0.68}, "work_function_eV": 2.54, "dipole_e_Å": 1.17}], "vibrations_at_its_top": {"method": "r²SCAN+rVV10, harmonic, with imaginary wavenumbers written as negative", "moving_atoms": "C5H6NSi3", "zero_point_energy_less_the_reactants_eV": 0.15, "wavenumbers_per_cm": [3207, 3167, 3141, 3128, 2937, 1599, 1507, 1471, 1417, 1341, 1292, 1239, 1182, 1160, 1079, 1040, 1025, 992, 964, 946, 885, 820, 767, 727, 689, 642, 635, 600, 423, 412, 392, 304, 278, 268, 255, 244, 239, 219, 187, 168, 154, 98, 91, 55, -172]}, "positions_Å": {"saddle 2": "Ti49 2.70 3.13 10.28; Si69 1.82 5.73 10.24; Ti73 0.62 2.35 12.47; Ti77 4.95 3.90 12.32; Ti79 1.39 7.05 12.39; Si83 -0.30 5.11 12.42; Si87 4.07 6.31 12.33; Si89 -2.30 2.89 12.63; Si93 2.20 4.55 12.39; C108 3.10 2.81 16.37; C109 2.80 3.82 15.50; C110 1.69 3.67 14.61; N111 1.08 2.41 14.49; C112 1.36 1.46 15.41; C113 2.31 1.64 16.39; H114 3.93 2.92 17.06; H115 3.35 4.75 15.51; H116 0.81 0.54 15.31; H117 2.47 0.86 17.13; H163 -0.70 3.50 13.07; H164 0.99 4.51 14.53", "the surface after the step": "Ti73 0.58 2.34 12.41; Si83 -0.29 4.82 12.51; Si93 2.25 4.52 12.31; H163 0.15 3.55 13.71"}, "notes_on_the_results": {"doubts": ["Intermediate 2 lies 0.59 eV above intermediate 1. No path up to it was converged, so a higher saddle may lie there.", "By intermediate 1, Si83–H163 formed too. The energies include that."]}}], "notes_on_the_results": {"doubts": ["This four-layer slab takes a slight (2×1) distortion, which is calculated and not a measured one.", "The layer is crowded, in that its weakest molecule gains 0.8 eV less than a lone one in r²SCAN+rVV10. Any one molecule's loss can relieve that, so a fast loss may only thin the layer."]}, "run_times": ["r²SCAN+rVV10 relaxation, with the learned potential PET-MAD choosing the steps, 5 runs (153 to 164 atoms): 115 to 414 s each on 16 vCPUs (AMD EPYC, Intel Xeon).", "r²SCAN+rVV10 single point, with a search for lower electronic states, 11 runs (153 to 164 atoms): 619 to 1,920 s each on 16 vCPUs (AMD EPYC, Intel Xeon).", "r²SCAN+rVV10 relaxation of a molecule in the DFT code, with the learned potential PET-MAD choosing the steps, 2 runs (2 to 11 atoms): 15 s each on 8 vCPUs (AMD EPYC).", "r²SCAN+rVV10 single point of a molecule in the DFT code, with a search for lower electronic states, 2 runs (2 to 11 atoms): 15 to 24 s each on 8 vCPUs (AMD EPYC).", "search for the step's paths with the learned potential PET-MAD and D3(BJ) (164 atoms): 5,355 s on 32 vCPUs (AMD EPYC).", "r²SCAN+rVV10 search for saddles and their ends in the DFT code, with the learned potential PET-MAD choosing the steps (164 atoms): 6,857 s on 16 vCPUs (Intel Xeon).", "anneals by molecular dynamics, and relaxations with a learned potential, and not DFT (153 atoms): 67 s on one shared H100.", "rev-vdW-DF2 single point, with a search for lower electronic states, 2 runs (153 to 162 atoms): 328 to 1,087 s each on 16 vCPUs (AMD EPYC, Intel Xeon).", "optB88-vdW single point, with a search for lower electronic states, 2 runs (153 to 162 atoms): 456 to 849 s each on 16 vCPUs (Intel Xeon).", "RPBE single point, with a search for lower electronic states, 2 runs (153 to 162 atoms): 276 to 985 s each on 16 vCPUs (AMD EPYC, Intel Xeon).", "rev-vdW-DF2 single point of a molecule in the DFT code, with a search for lower electronic states, 2 runs (2 to 11 atoms): 9 to 17 s each on 8 vCPUs (AMD EPYC).", "optB88-vdW single point of a molecule in the DFT code, with a search for lower electronic states, 2 runs (2 to 11 atoms): 10 to 17 s each on 8 vCPUs (AMD EPYC).", "RPBE single point of a molecule in the DFT code, with a search for lower electronic states, 2 runs (2 to 11 atoms): 5 to 10 s each on 8 vCPUs (AMD EPYC).", "rev-vdW-DF2 single points on 5 structures in the DFT code, with a search for lower electronic states (164 atoms): 1,739 s on 16 vCPUs (AMD EPYC).", "optB88-vdW single points on 5 structures in the DFT code, with a search for lower electronic states (164 atoms): 3,211 s on 16 vCPUs (Intel Xeon).", "RPBE single points on 5 structures in the DFT code, with a search for lower electronic states (164 atoms): 2,840 s on 16 vCPUs (Intel Xeon).", "r²SCAN+rVV10 force constants by finite differences in the DFT code, 7 runs (153 to 164 atoms): 627 to 3,518 s each on 16 vCPUs (AMD EPYC, Intel Xeon).", "r²SCAN+rVV10 force constants by finite differences in the DFT code, 2 runs (2 to 11 atoms): 29 to 792 s each on 8 vCPUs (AMD EPYC, Intel Xeon)."]}